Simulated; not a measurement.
{"material": "amorphous Si₆₈Ge₂₂Al₁₀ oxide", "family": "silicate glasses and oxynitrides", "design": {"base": "Si", "second": "Ge", "second_percent": 22, "third": "Al", "third_percent": 10, "fourth": null, "fourth_percent": 0, "nitrogen": 0}, "nominal_atomic_percent": {"Al": 3.39, "Ge": 7.46, "O": 66.1, "Si": 23.05}, "method": "One cell of this glass, which learned potentials quenched from the melt and DFT then relaxed. One cell's values scatter about the glass's. Springs kept the hot anions from pairing. So fast a quench leaves more disorder than a real glass has, and the composition may really crystallise or unmix. VASP then calculated the cells in r²SCAN+rVV10 at one k-point, without spin. A cell counts as relaxed if no force is over 0.15 eV/Å. A learned potential proposes how the ions follow a strain or a field, and directions in which it slides are pinned. That can leave one cell's modulus a fifth too high. The moduli are Voigt's averages, an upper bound. Neighbours are counted within 1.32 times the cation's usual distance to its three nearest anions, and their means are over the cations. The mean bond length averages each kind of bond's median. The formation energy is from the elements' crystals and molecules, whose runs had their own cutoff and k-meshes, with no correction. The electrons' responses are plain r²SCAN's. The spectrum is of independent electrons on a finer mesh, with the empty bands raised by HSE06's shift. Tauc's line is fitted where α is 30,000 to 200,000 per cm, and no gap is given where it ends well below the cells' lowest transitions. The index is at 633 nm, from ε∞ in a finite field, with that spectrum's dispersion.", "check_against_measurements": {"summary": "Against measurements on dense films and bulk glasses of oxides and oxynitrides, this method's mean error, and its root-mean-square error in a change, were: density 1% low and 5% (45 cases); Young's modulus 18% low and 21% (29 cases); index 1% high and 3% (34 cases); dielectric constant κ 3% low and 37% (76 cases); Tauc gap 13% low and 23% (31 cases, and 1 with no value). Over amorphous materials of all sorts, they were 1% high and 2% for 50 bond lengths, and 1% high and 13% for 53 coordination numbers. No formation energy or thermal conductivity was compared.", "properties": {"density": {"bar": "met", "least_change_taken_as_resolved": "12%"}, "Young's modulus": {"bar": "missed, with an error in a change of 21% (23% among films), against a bar of 11% and 64% for predicting no change", "least_change_taken_as_resolved": "26%"}, "refractive index": {"bar": "missed, with an error in a change of 4.1% among films, against a bar of 3.5% and 19% for predicting no change", "least_change_taken_as_resolved": "7%"}, "dielectric constant κ": {"bar": "missed, with an error in a change of 37% (45% among films), against a bar of 15% and 90% for predicting no change", "least_change_taken_as_resolved": "57%"}, "Tauc gap": {"bar": "missed, with an error in a change of 23%, against a bar of 9% and 39% for predicting no change", "least_change_taken_as_resolved": "26%"}, "mean bond length": {"bar": "missed, with an error in a change of 2.7% among films, against a bar of 2% and 22% for predicting no change", "least_change_taken_as_resolved": "4%"}, "mean coordination number": {"bar": "missed, with an error in a change of 13% (15% among films), against a bar of 10% and 69% for predicting no change", "least_change_taken_as_resolved": "17%"}}}, "atoms_in_the_cell": {"Al": 4, "Ge": 7, "O": 66, "Si": 23}, "density_g_per_cm3": 2.616, "youngs_modulus_gpa": 71.846, "mean_coordination": 4.0, "mean_bond_length_angstrom": 1.658, "formation_energy_ev_per_atom": -2.708, "static_dielectric_constant": 4.597, "refractive_index": 1.516, "tauc_gap_ev": 5.312, "bulk_modulus_gpa": 41.254, "shear_modulus_gpa": 29.695, "electronic_dielectric_constant": 2.271, "hse06_gap_between_levels_at_gamma_ev": 5.522, "failures": [], "structure_from_the_learned_potential": {"cubic_cell_side_angstrom": 11.449, "positions_angstrom": {"Al": [[4.414, 3.032, 4.466], [4.507, 10.616, 1.479], [11.323, 8.487, 4.483], [0.511, 1.947, 3.261]], "Ge": [[9.647, 6.24, 9.687], [5.233, 8.299, 6.865], [1.032, 1.688, 0.018], [8.119, 10.738, 4.452], [2.318, 7.778, 7.264], [6.513, 6.231, 8.646], [11.156, 4.743, 4.871]], "O": [[1.316, 7.968, 3.343], [2.393, 4.774, 1.449], [1.214, 5.614, 4.531], [0.074, 0.36, 6.675], [5.188, 11.21, 2.951], [8.743, 11.284, 2.947], [1.509, 6.265, 7.613], [2.347, 7.314, 1.006], [11.283, 7.544, 5.976], [5.975, 5.172, 7.402], [11.136, 9.362, 10.261], [5.647, 5.622, 10.031], [7.553, 9.126, 4.113], [2.523, 10.899, 6.197], [10.718, 7.218, 8.519], [5.014, 9.94, 6.262], [4.969, 1.72, 10.065], [5.441, 7.064, 5.624], [10.739, 1.371, 2.191], [7.608, 8.966, 10.475], [2.411, 2.156, 10.534], [1.297, 8.918, 8.146], [6.48, 7.904, 8.056], [9.348, 0.677, 8.125], [9.745, 5.512, 4.244], [7.208, 5.095, 5.07], [9.952, 8.275, 3.538], [5.95, 10.257, 0.528], [4.646, 4.469, 5.341], [8.103, 4.048, 2.803], [0.892, 11.438, 11.296], [9.885, 10.974, 0.635], [7.861, 0.139, 10.357], [0.534, 9.306, 1.276], [9.26, 4.059, 0.425], [6.679, 4.072, 0.598], [10.245, 9.733, 7.826], [0.435, 10.016, 4.856], [9.247, 10.821, 5.747], [8.284, 1.822, 1.287], [6.868, 0.351, 4.954], [10.507, 4.743, 9.747], [3.185, 9.546, 2.001], [2.652, 7.704, 5.532], [5.743, 2.357, 3.6], [5.718, 10.653, 9.378], [11.31, 3.201, 4.241], [6.83, 1.382, 8.319], [11.092, 2.421, 10.803], [7.788, 6.7, 3.125], [3.409, 6.438, 3.239], [3.873, 7.97, 7.945], [4.312, 0.634, 7.735], [4.08, 2.834, 0.933], [1.365, 0.935, 4.34], [3.041, 3.173, 3.458], [8.353, 8.663, 1.55], [1.51, 2.321, 1.675], [3.665, 0.309, 0.483], [4.411, 1.016, 5.199], [10.886, 4.983, 6.635], [7.124, 6.681, 0.372], [4.723, 5.888, 1.02], [8.743, 2.619, 9.721], [9.521, 7.254, 11.064], [8.216, 5.894, 8.824]], "Si": [[5.444, 0.732, 8.87], [5.809, 5.462, 5.814], [1.898, 8.648, 1.848], [11.428, 6.423, 7.096], [3.844, 1.702, 11.214], [1.101, 11.307, 5.48], [9.889, 3.429, 10.525], [10.089, 11.171, 7.064], [5.632, 0.813, 4.017], [6.042, 5.513, 0.161], [8.108, 7.928, 0.159], [8.202, 5.303, 3.814], [6.761, 10.368, 10.617], [9.387, 0.662, 1.746], [8.214, 1.187, 9.153], [4.066, 11.298, 6.35], [2.207, 6.84, 4.232], [11.246, 8.912, 8.733], [3.258, 6.127, 1.627], [8.433, 8.187, 3.101], [11.276, 10.274, 0.177], [2.864, 3.295, 1.887], [8.026, 3.446, 1.31]]}}, "structure_relaxed_by_dft": {"cubic_cell_side_angstrom": 11.374, "positions_angstrom": {"Al": [[4.329, 2.989, 4.45], [4.465, 10.542, 1.48], [11.226, 8.4, 4.471], [0.512, 1.922, 3.215]], "Ge": [[9.611, 6.213, 9.684], [5.265, 8.273, 6.761], [1.031, 1.654, 11.345], [8.041, 10.693, 4.452], [2.355, 7.715, 7.245], [6.49, 6.234, 8.579], [11.086, 4.673, 4.876]], "O": [[1.286, 7.88, 3.339], [2.332, 4.769, 1.416], [1.226, 5.53, 4.526], [0.116, 0.385, 6.62], [5.21, 11.121, 2.93], [8.649, 11.17, 2.918], [1.543, 6.201, 7.598], [2.329, 7.302, 0.986], [11.219, 7.456, 5.951], [5.922, 5.155, 7.366], [11.061, 9.267, 10.207], [5.58, 5.649, 9.952], [7.454, 9.072, 4.173], [2.532, 10.793, 6.12], [10.671, 7.169, 8.486], [5.041, 9.92, 6.161], [4.972, 1.696, 9.998], [5.426, 7.015, 5.539], [10.646, 1.342, 2.177], [7.576, 8.892, 10.398], [2.405, 2.129, 10.402], [1.329, 8.865, 8.106], [6.54, 7.893, 7.933], [9.347, 0.702, 8.11], [9.686, 5.457, 4.235], [7.157, 4.997, 5.064], [9.841, 8.225, 3.548], [5.864, 10.151, 0.487], [4.569, 4.433, 5.316], [8.038, 4.006, 2.784], [0.895, 11.328, 11.206], [9.785, 10.884, 0.607], [7.786, 0.15, 10.281], [0.486, 9.248, 1.318], [9.215, 4.032, 0.438], [6.62, 4.027, 0.559], [10.207, 9.673, 7.758], [0.412, 9.929, 4.834], [9.183, 10.806, 5.727], [8.191, 1.79, 1.263], [6.839, 0.456, 4.922], [10.484, 4.718, 9.701], [3.138, 9.51, 2.044], [2.655, 7.644, 5.506], [5.657, 2.396, 3.502], [5.682, 10.558, 9.262], [11.224, 3.122, 4.25], [6.8, 1.365, 8.208], [10.987, 2.344, 10.694], [7.694, 6.646, 3.15], [3.399, 6.391, 3.214], [3.928, 7.946, 7.882], [4.274, 0.657, 7.656], [4.037, 2.863, 0.897], [1.393, 0.887, 4.249], [2.962, 3.154, 3.429], [8.219, 8.635, 1.587], [1.472, 2.313, 1.623], [3.627, 0.34, 0.518], [4.37, 1.068, 5.128], [10.825, 4.911, 6.64], [7.105, 6.611, 0.382], [4.689, 5.856, 1.012], [8.644, 2.645, 9.655], [9.499, 7.223, 11.072], [8.179, 5.854, 8.824]], "Si": [[5.419, 0.724, 8.779], [5.755, 5.408, 5.774], [1.859, 8.6, 1.871], [0.008, 6.351, 7.085], [3.828, 1.706, 11.125], [1.112, 11.218, 5.417], [9.826, 3.41, 10.45], [10.057, 11.124, 7.027], [5.612, 0.861, 3.949], [5.995, 5.477, 0.143], [8.057, 7.882, 0.193], [8.14, 5.243, 3.812], [6.706, 10.282, 10.52], [9.294, 0.638, 1.724], [8.163, 1.201, 9.083], [4.056, 11.244, 6.269], [2.204, 6.766, 4.223], [11.198, 8.85, 8.675], [3.226, 6.103, 1.604], [8.317, 8.139, 3.132], [11.184, 10.188, 0.182], [2.815, 3.294, 1.857], [7.957, 3.415, 1.292]]}}, "run_times": ["melt and quench on the learned potential PET-MAD-S 1.6 (with VASP's single points, to correct its pressure), 6 runs (98 to 103 atoms): 6,297 to 9,189 s each on 4 vCPUs (AMD EPYC).", "r²SCAN+rVV10 relaxation in VASP, 6 runs (98 to 103 atoms): 669 to 36,775 s each on 16 vCPUs (AMD EPYC, Intel Xeon).", "r²SCAN response to a field in VASP, 3 runs (98 to 100 atoms): 732 to 1,142 s each on 16 vCPUs (AMD EPYC, Intel Xeon).", "r²SCAN response to a field in VASP (again, by damped steps, as the Born charges had missed their sum rule), 2 runs (98 to 100 atoms): 2,256 to 2,468 s each on 16 vCPUs (AMD EPYC).", "r²SCAN+rVV10 force constants in VASP, 3 runs (98 to 100 atoms): 1,102 to 1,390 s each on 16 vCPUs (AMD EPYC).", "r²SCAN+rVV10 elastic constants in VASP, 5 runs (98 to 103 atoms): 1,553 to 3,654 s each on 16 vCPUs (AMD EPYC, Intel Xeon).", "HSE06 levels in VASP, 3 runs (98 to 100 atoms): 218 to 270 s each on 16 vCPUs (AMD EPYC).", "r²SCAN optical spectrum in VASP, 3 runs (98 to 100 atoms): 310 to 752 s each on 16 vCPUs (AMD EPYC)."]}